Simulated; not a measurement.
{"material": "amorphous In₁₆Ge₁₂Te₇₂", "family": "selector and phase-change alloys", "design": {"base": "Te", "second": "In", "second_percent": 16, "third": "Ge", "third_percent": 12, "fourth": null, "fourth_percent": 0}, "nominal_atomic_percent": {"Ge": 12.0, "In": 16.0, "Te": 72.0}, "method": "One cell of this glass, which learned potentials quenched from the melt and DFT then relaxed. One cell's values scatter about the glass's. The melts were cooled under a load, which was chosen to bring six trial glasses near their measured densities. So fast a quench leaves more disorder than a real glass has, and the composition may really crystallise or unmix. VASP then calculated the cells in r²SCAN+rVV10 at one k-point, without spin. A cell counts as relaxed if no force is over 0.15 eV/Å. A learned potential proposes how the ions follow a strain or a field, and directions in which it slides are pinned. That can leave one cell's modulus a fifth too high. The moduli are Voigt's averages, an upper bound. Neighbours are counted within 0.4 Å of the sum of their covalent radii but not across four-membered rings, and their means are over the atoms. The mean bond length averages each kind of bond's median. The formation energy is from the elements' crystals and molecules, whose runs had their own cutoff and k-meshes, with no correction. The electrons' responses are plain r²SCAN's. The spectrum is of independent electrons on a finer mesh, with the empty bands raised by HSE06's shift. Tauc's line is fitted where α is 100,000 to 400,000 per cm. The index is at 1550 nm, from that spectrum alone. The index leaves out the defects' absorption, below the Tauc gap or under 0.25 eV in r²SCAN. A nearly gapless cell's index can be a fifth from the others'.", "check_against_measurements": {"summary": "Against measurements on chalcogenide films and glasses, this method's mean error, and its root-mean-square error in a change, were: density 3% low and 4% (32 cases, and 1 with no value); Young's modulus 14% low and 20% (32 cases); index 7% high and 11% (18 cases); dielectric constant κ 4% high and 24% (8 cases, and 2 with no value); Tauc gap 22% low and 29% (27 cases). Over amorphous materials of all sorts, they were 1% high and 2% for 50 bond lengths, and 1% high and 13% for 53 coordination numbers. Between like materials the Tauc gap did no better than predicting no change. There were too few cases to judge dielectric constant κ. No formation energy or thermal conductivity was compared.", "properties": {"density": {"bar": "met", "least_change_taken_as_resolved": "10%"}, "Young's modulus": {"bar": "missed, with an error in a change of 20%, against a bar of 13% and 44% for predicting no change", "least_change_taken_as_resolved": "22%"}, "refractive index": {"bar": "missed, with an error in a change of 11%, against a bar of 3.5% and 22% for predicting no change", "least_change_taken_as_resolved": "13%"}, "mean bond length": {"bar": "missed, with an error in a change of 2.7% among films, against a bar of 2% and 22% for predicting no change", "least_change_taken_as_resolved": "4%"}, "mean coordination number": {"bar": "missed, with an error in a change of 13% (15% among films), against a bar of 10% and 69% for predicting no change", "least_change_taken_as_resolved": "17%"}}, "failed": {"Tauc gap, between like materials": "an error in a change of 29%, against a bar of 9% and 24% for predicting no change"}}, "atoms_in_the_cell": {"Ge": 12, "In": 16, "Te": 72}, "density_g_per_cm3": 5.585, "youngs_modulus_gpa": 24.068, "mean_coordination": 2.96, "mean_bond_length_angstrom": 2.827, "formation_energy_ev_per_atom": -0.072, "bulk_modulus_gpa": 19.377, "shear_modulus_gpa": 9.307, "failures": [], "structure_from_the_learned_potential": {"cubic_cell_side_angstrom": 15.097, "positions_angstrom": {"Ge": [[8.31, 9.119, 13.474], [3.617, 3.875, 10.77], [9.643, 0.721, 0.159], [10.211, 4.406, 4.207], [11.72, 1.417, 5.55], [1.994, 14.561, 14.087], [8.781, 6.784, 9.865], [1.28, 12.968, 2.291], [10.521, 12.023, 14.734], [7.301, 2.463, 2.314], [8.747, 12.696, 13.037], [5.784, 4.651, 7.798]], "In": [[1.306, 11.968, 11.467], [13.141, 7.693, 9.559], [2.039, 8.95, 9.655], [11.636, 4.504, 10.899], [4.752, 14.303, 2.894], [4.622, 11.553, 8.667], [8.281, 12.764, 8.485], [0.924, 1.956, 1.774], [4.809, 11.449, 14.869], [11.03, 7.765, 13.174], [7.461, 1.181, 5.913], [1.272, 5.073, 14.259], [12.288, 11.589, 11.12], [8.643, 5.016, 0.106], [13.493, 5.365, 3.734], [6.515, 8.642, 7.608]], "Te": [[1.976, 5.684, 11.642], [0.182, 7.543, 3.247], [4.171, 8.587, 13.874], [11.642, 0.376, 8.691], [7.503, 6.202, 6.62], [5.431, 10.754, 6.068], [3.084, 8.135, 1.308], [6.659, 12.937, 1.383], [12.854, 5.323, 0.699], [13.376, 6.472, 12.125], [10.18, 11.359, 2.185], [9.728, 10.252, 5.122], [11.748, 14.351, 14.787], [11.105, 5.965, 8.536], [5.722, 5.324, 10.281], [7.93, 4.941, 2.999], [0.572, 6.827, 8.408], [9.049, 0.567, 2.696], [3.24, 10.961, 2.062], [0.176, 4.173, 5.59], [14.777, 0.264, 3.646], [3.177, 13.435, 5.058], [7.445, 14.912, 13.895], [2.025, 4.199, 2.999], [14.483, 15.074, 8.899], [5.988, 13.712, 9.697], [2.182, 2.851, 8.784], [0.054, 13.133, 14.939], [14.607, 11.134, 3.098], [3.352, 0.745, 0.818], [11.377, 1.739, 11.188], [9.084, 10.015, 8.0], [6.404, 3.071, 15.06], [10.04, 13.389, 10.831], [5.982, 1.986, 8.212], [11.818, 13.716, 2.96], [10.679, 2.983, 14.592], [9.586, 3.082, 6.381], [14.827, 2.685, 14.396], [3.668, 13.11, 12.73], [1.87, 0.747, 5.334], [13.077, 10.347, 8.809], [10.584, 7.251, 0.882], [7.766, 8.598, 4.0], [8.511, 1.976, 9.593], [14.852, 7.25, 0.327], [11.239, 6.663, 4.752], [4.933, 9.005, 9.984], [0.999, 9.356, 12.275], [2.462, 0.183, 9.458], [9.266, 5.445, 12.188], [5.399, 1.866, 4.002], [1.419, 1.307, 12.25], [1.805, 11.661, 8.64], [11.843, 12.935, 5.682], [8.279, 9.229, 1.233], [8.449, 13.7, 5.825], [6.637, 7.036, 13.594], [2.777, 9.27, 5.943], [14.54, 12.127, 5.618], [14.203, 13.749, 11.452], [14.988, 8.348, 6.113], [12.036, 2.818, 3.196], [13.565, 2.616, 7.131], [12.417, 10.479, 13.731], [3.92, 7.041, 4.809], [3.485, 4.94, 6.596], [7.476, 2.312, 12.182], [6.749, 11.079, 12.567], [4.444, 1.914, 12.257], [3.54, 5.027, 0.786], [9.628, 9.139, 10.99]]}}, "structure_relaxed_by_dft": {"cubic_cell_side_angstrom": 15.236, "positions_angstrom": {"Ge": [[8.207, 9.401, 13.742], [3.659, 4.004, 10.911], [9.636, 0.599, 0.211], [10.517, 4.341, 4.455], [12.004, 1.322, 5.656], [1.95, 14.876, 14.134], [8.883, 6.898, 10.253], [1.169, 13.245, 2.277], [10.385, 11.593, 14.681], [7.53, 2.361, 2.023], [8.524, 12.899, 13.317], [5.883, 4.673, 8.011]], "In": [[1.341, 12.044, 11.335], [13.323, 7.676, 9.791], [2.043, 8.963, 9.541], [11.737, 4.474, 11.203], [4.781, 14.578, 2.922], [4.545, 11.51, 8.285], [8.284, 12.723, 8.574], [0.959, 2.015, 1.8], [4.877, 11.992, 14.754], [11.419, 7.83, 13.387], [7.544, 1.262, 5.953], [1.45, 5.265, 14.426], [12.382, 11.674, 11.371], [9.365, 4.918, 0.389], [13.95, 5.423, 4.013], [6.438, 8.503, 6.699]], "Te": [[1.647, 5.458, 11.633], [0.237, 7.94, 3.953], [4.104, 8.307, 13.551], [11.777, 0.403, 9.02], [7.857, 5.969, 7.005], [5.306, 10.962, 5.565], [3.41, 8.229, 1.004], [6.707, 13.302, 1.282], [13.249, 5.688, 0.996], [13.632, 6.388, 12.324], [9.968, 11.309, 2.087], [9.89, 10.348, 5.296], [11.544, 14.09, 14.819], [11.17, 5.987, 8.874], [5.775, 5.457, 10.487], [8.289, 4.728, 3.12], [0.449, 6.939, 8.336], [9.398, 0.302, 2.781], [3.16, 11.092, 1.494], [0.306, 3.938, 5.913], [14.96, 0.264, 3.633], [3.277, 13.708, 5.122], [7.182, 0.295, 14.368], [1.736, 4.385, 3.047], [14.577, 0.135, 9.052], [5.842, 13.616, 9.53], [2.381, 2.879, 8.833], [15.176, 13.672, 15.153], [14.404, 11.46, 2.637], [3.384, 0.855, 0.789], [11.462, 1.686, 11.501], [8.843, 9.967, 7.914], [6.675, 4.082, 0.028], [9.933, 13.258, 11.028], [6.095, 2.024, 8.344], [11.796, 13.758, 2.625], [11.016, 2.713, 14.853], [9.846, 2.892, 6.583], [14.985, 2.92, 14.622], [3.565, 13.505, 12.601], [1.866, 0.864, 5.358], [12.859, 10.303, 9.017], [10.869, 7.358, 0.98], [8.267, 8.182, 4.185], [8.449, 1.956, 9.92], [0.181, 7.426, 0.562], [11.577, 6.587, 5.057], [4.928, 8.875, 9.306], [1.13, 9.418, 12.198], [2.568, 0.32, 9.806], [9.504, 5.536, 12.6], [5.608, 1.969, 3.898], [1.282, 1.589, 12.435], [1.701, 11.659, 8.5], [11.598, 13.058, 5.549], [8.144, 9.147, 1.453], [8.32, 13.825, 5.922], [6.652, 7.202, 13.572], [3.012, 9.225, 4.978], [14.213, 11.907, 5.345], [14.356, 13.802, 11.545], [14.6, 8.895, 6.396], [12.389, 2.856, 3.411], [13.6, 2.654, 7.444], [12.795, 10.458, 13.93], [4.529, 6.929, 4.779], [3.676, 4.934, 6.618], [7.302, 2.719, 12.57], [6.553, 11.157, 12.58], [4.328, 2.223, 12.673], [3.582, 4.954, 1.015], [9.778, 9.204, 11.499]]}}, "run_times": ["melt and quench on a learned NEP in LAMMPS, and an anneal on PET-MAD-S 1.6, 6 runs (100 atoms): 960 to 1,313 s each on 4 vCPUs (AMD EPYC).", "r²SCAN+rVV10 relaxation in VASP, 6 runs (100 atoms): 954 to 2,750 s each on 16 vCPUs (AMD EPYC).", "r²SCAN response to a field in VASP, 3 runs (100 atoms): 1,916 to 4,099 s each on 16 vCPUs (AMD EPYC, Intel Xeon).", "r²SCAN+rVV10 force constants in VASP, 3 runs (100 atoms): 589 to 774 s each on 16 vCPUs (AMD EPYC).", "r²SCAN+rVV10 elastic constants in VASP, 6 runs (100 atoms): 1,009 to 2,078 s each on 16 vCPUs (AMD EPYC).", "HSE06 levels in VASP, 4 runs (100 atoms): 193 to 255 s each on 16 vCPUs (AMD EPYC).", "r²SCAN optical spectrum in VASP, 4 runs (100 atoms): 494 to 1,136 s each on 16 vCPUs (AMD EPYC, Intel Xeon).", "r²SCAN response to a field in VASP, with no result: 8,028 s on 16 vCPUs (AMD EPYC)."]}